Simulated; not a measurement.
{"formula": "Tb4N2Se3", "space_group": "C2/m", "property": "surface energy and band edges", "of": {"face": "(0 0 1)", "termination": "half a plane of Se, with Tb at 1.20 Å beneath it as cut"}, "method": {"name": "r²SCAN on a slab, with HSE06 for the band edges that are marked so", "program": "our DFT code", "known_error": "In our tests on ten faces, ionisation energies were on average 0.4 eV off in HSE06 and 0.8 in r²SCAN, and up to 1.1 and 1.7 too low (MgO), and seven faces' affinities 0.3 and 0.4 eV off on average, and up to 0.9 and 1.2; the surface energy is untested."}, "notes": ["The cut leaves half of one plane on each side, and a face that ends in a whole plane can have very different values.", "The cut breaks 19.0 Tb–Se (2.90 to 3.24 Å) bonds per nm², for the two new faces together.", "The band edges leave out the 4f levels of Tb, which may really lie in the gap and set the ionisation energy or the affinity.", "The slab is bare and stoichiometric. A learned potential (PET-OMat) chose its cut and starting positions, from which r²SCAN relaxed it, with its middle held. A reconstruction may have been missed.", "The remaining notes are on the crystal's structure and ground state.", "Tb is calculated as trivalent, with its 4f electrons held in the core, so their moment and levels are left out. Its PAW file is pslibrary's, regenerated with an added f projector that was set by agreement with VASP.", "The gap in r²SCAN is typically 20 to 30% too narrow, by our tests."], "caution": "The crystal's structure or ground state is in some doubt; see the notes after the results.", "structure": {"cell": {"a": 13.35, "b": 3.936, "c": 10.29, "beta": 129.61}, "sites": [["Tb", "4i", 0.2433, 0, 0.3596], ["Tb", "4i", 0.4422, 0, 0.1516], ["N", "4i", 0.352, 0, 0.6378], ["Se", "2a", 0, 0, 0], ["Se", "4i", 0.166, 0, 0.7721]], "relaxed_in": "r²SCAN", "starting_structure": "a measured one from the Crystallography Open Database", "slab": {"atoms": 54, "thickness_A": 23.8, "surface_cell": {"a": 6.96, "b": 7.87, "gamma": 73.6}}}, "values": {"surface_energy_J_per_m2": 0.81, "ionisation_energy_eV": 5.46, "electron_affinity_eV": 3.8, "ionisation_energy_hse06_eV": 5.8, "electron_affinity_hse06_eV": 3.63, "gap_at_face_eV": 1.66, "tensile_surface_stress_averaged_over_directions_N_per_m": 0.2, "outer_atoms_move_out_from_slab_middle_A": {"Se": 0.03}}, "ground_state": {"method": "r²SCAN", "program": "our DFT code", "energy_above_hull_meV_per_atom": 0, "magnetic_order_without_4f_moments": "none"}, "notes_on_the_results": {"notes": ["The remaining notes are on the crystal's structure and ground state.", "Learned potentials relaxed some other structures of this formula and put them higher, and DFT didn't calculate them, so one may still be lower."]}, "run_times": {"this_property": ["The learned potential PET-OMat, first guess at the structure, which DFT may not use (9 atoms): 11 s on 4 vCPUs (AMD EPYC).", "The learned potential PET-OMat, screening and relaxations of candidate slabs, 3 runs (at most 128 atoms): from 42 s (1 face) to 6.8 min (17 faces) on 16 vCPUs (AMD EPYC), summing to 8.3 min.", "Our DFT code, r²SCAN relaxation in a fixed cell, 6 runs (cell with vacuum): from 19 s (18 atoms, 10 k-points, 6 steps) to 43 s (54 atoms, 9 k-points, 4 steps) on 16 vCPUs (AMD EPYC), summing to 2.8 min.", "Our DFT code, r²SCAN single point, 6 runs (cell with vacuum): from 12 s (36 atoms, 4 k-points) to 36 s (54 atoms, 9 k-points) on 16 vCPUs (AMD EPYC), summing to 2.3 min.", "Our DFT code, r²SCAN single point, 5 runs: from 12 s (9 atoms, 72 k-points) to 34 s (18 atoms, 18 k-points, cell with vacuum) on 4 vCPUs (AMD EPYC), summing to 1.9 min.", "Our DFT code, r²SCAN single point with band energies, 3 runs (cell with vacuum): from 42 s (27 atoms, 18 k-points, bands at 35 k-points) to 70 s (54 atoms, 9 k-points, bands at 20 k-points) on 16 vCPUs (AMD EPYC), summing to 2.7 min.", "Our DFT code, r²SCAN single point with band energies, 2 runs (9 atoms, bands at 1 k-point): 9 s (60 k-points) and 9 s (40 k-points) on 4 vCPUs (AMD EPYC).", "Our DFT code, HSE06 single point with band energies (9 atoms, 60 k-points, bands at 4 k-points): 1.9 min on 16 vCPUs (AMD EPYC).", "Our DFT code, HSE06 single point, 2 runs (36 atoms, 4 k-points, cell with vacuum): 24 to 55 min each on 16 vCPUs (AMD EPYC).", "Together these used 26 vCPU-hours.", "These runs were for 3 cuts of its faces together."]}}